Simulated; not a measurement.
{"formula": "V3Ge", "space_group": "Pm-3n", "property": "the elastic constants, and the bulk, shear and Young's moduli, in a hybrid", "method": {"name": "small strains in a hybrid, starting from the crystal as relaxed in PBE0", "program": "dft", "run_in": "PBE0", "as_run": ["There are no elastic constants in PBE0. It has moments and next to no gap there, and r²SCAN doesn't end in one state on the two k-meshes, so it can't correct for the coarse one."], "in_general": "The crystal is strained slightly along each independent direction, in the hybrid that relaxed it and its own magnetic order. Each cell's atoms are relaxed on a coarse k-mesh, and r²SCAN's change of stress on a fine one corrects for that, except in a magnetic or correlated insulator, or where a strain nearly closes r²SCAN's gap. The moduli are Hill's means at 0 K. The DFT code relaxes the crystal and each strained cell's atoms, and gives the stresses. Our own scripts combine them and fit the constants."}, "structure": {"cell": {"a": 4.736}, "sites": [["V", "6c", 0.25, 0, 0.5], ["Ge", "2a", 0, 0, 0]], "relaxed_in": "PBE0", "starting_structure": "a measured one from the Crystallography Open Database"}, "values": {"bulk_modulus_in_GPa": null, "shear_modulus_in_GPa": null, "Young's_modulus_in_GPa": null}, "notes_on_the_results": {"notes": ["There are no elastic constants in PBE0. It has moments and next to no gap there, and r²SCAN doesn't end in one state on the two k-meshes, so it can't correct for the coarse one."], "on_the_method": {"caveats": ["Its ground state is ferrimagnetic by opposed spins, unequal in size or number, on sites that are all alike in the starting structure."]}}}